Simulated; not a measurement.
{"formula": "MgNb2B6", "space_group": "P6/mmm", "property": "relaxed structure and formation energy", "method": {"name": "r²SCAN", "program": "dft", "known_error": "On alloys and other crystals with few anions or none in our tests, it missed measured formation enthalpies by 0.05 eV per atom and volumes by 1.5% on average. Its competing phases and elements may have used any of our builds. Put on one zero, their energies agreed within 0.13 meV per atom in nine of ten, but about one magnetic run in fifty ended in another state."}, "notes": ["A learned potential took the relaxation's first steps, and DFT finished it. No distortion of lower symmetry was looked for, except any that an order of spins or orbitals brings, so the crystal may be unstable against one.", "The hull is built from a list of measured and predicted phases of these elements, in the same method. Most of those were relaxed by a learned potential and then loosely by DFT, which in a few left the potential's cell as it was.", "In our tests the cohesive energies of 22 transition metals missed by 0.4 eV per atom on average, and a compound carries its elements' errors in proportion.", "The states at the Fermi level are averaged over about 0.1 eV.", "The formation energy is relative to hcp Mg, bcc Nb and α-rhombohedral B.", "Our list of phases has no other structure of this formula, so none was compared."], "structure": {"cell": {"a": 5.328, "c": 3.361}, "sites": [["Mg", "1a", 0, 0, 0], ["Nb", "2c", "1/3", "2/3", 0], ["B", "6k", 0.3321, 0, 0.5]], "relaxed_in": "r²SCAN", "before_relaxation": {"source": "a calculated one from the Alexandria database", "space_group": "P6/mmm", "cell": {"a": 5.344, "c": 3.387}, "sites": [["Mg", "1a", 0, 0, 0], ["Nb", "2c", "1/3", "2/3", 0], ["B", "6k", 0.3321, 0, 0.5]]}}, "values": {"formation_energy_eV_per_atom": -0.63, "energy_above_hull_meV_per_atom": 0, "cohesive_energy_eV_per_atom": 6.38, "band_gap_eV": 0.0, "states_at_fermi_level_per_eV_per_atom": 0.16, "unenhanced_sommerfeld_coefficient_mJ_per_K2_per_mol_of_atoms": 0.39, "density_g_per_cm3": 5.53, "volume_Å3_per_atom": 9.18, "magnetic_order": "none", "dimensions_of_bonding": 3, "is_polar": false, "nearest_neighbours_Å": {"B–B": 1.77, "Mg–B": 2.44, "Nb–B": 2.45}, "neighbours": {"Mg": "12 B at 2.44 Å", "Nb": "12 B at 2.45 Å, 3 Mg at 3.08 Å and 5 Nb (3 at 3.08 and 2 at 3.36 Å)", "B": "3 B (2 at 1.77 and 1 at 1.79 Å), 2 Mg at 2.44 Å and 4 Nb at 2.45 Å"}, "shortest_distances_of_other_pairs_Å": {"Mg–Mg": 3.36}, "lowest_mixture_of_other_formulas": [{"formula": "MgNbB4", "space_group": "Immm", "share_of_atoms": 0.5, "formation_energy_eV_per_atom": -0.512, "structure_is_from": "OQMD"}, {"formula": "Nb5B12", "space_group": "R-3m", "share_of_atoms": 0.472, "formation_energy_eV_per_atom": -0.719, "structure_is_from": "our own calculations"}, {"formula": "Mg", "share_of_atoms": 0.028}], "energy_above_that_mixture_meV_per_atom": -35}, "notes_on_the_results": {"notes": ["The relaxed crystal is itself among the listed phases, one from Alexandria.", "No moments survive from a start with parallel spins.", "Its electrons could fill whole bands, but these overlap the next by at least 1.39 eV."]}, "run_times": {"relaxation_and_ground_state": ["The learned potential PET-MAD, first guess at the structure, which DFT may not use (9 atoms): 11 s on 4 vCPUs (AMD EPYC).", "r²SCAN single point, 4 runs (9 atoms): from 6 s (175 k-points, spin-polarised) to 10 s (1,500 k-points) on 4 vCPUs (AMD EPYC), summing to 30 s.", "r²SCAN relaxation (9 atoms, 539 k-points, 5 steps): 10 s on 4 vCPUs (AMD EPYC).", "r²SCAN relaxation (9 atoms, 1,500 k-points, 4 steps): 7 s on 16 vCPUs (AMD EPYC).", "r²SCAN single point with band energies (9 atoms, 768 k-points, bands at 232 k-points): 10 s on 4 vCPUs (AMD EPYC).", "Together these used 5.9 vCPU-minutes."]}}